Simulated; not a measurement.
{"stack_from_the_bottom_up": "WSi2(110) | about 10 Å of melt-quenched TaN | WSi2(110)", "subject": "The electrical resistance and the adhesion of a thin melt-quenched film between two conductors, as at the floor of a via in a chip's wiring.", "series": ["Conductors on both sides of about 10 Å of melt-quenched TaN (what changes is the conductor)", "Liners between two crystals of WSi2(110) (what changes is the liner, which is one sheet, a film of about 1 nm, or a few such films)"], "method": {"structure": "Plane-wave PAW r²SCAN in our DFT code, at 0 K, with a smooth cutoff centred on 510 eV and no spin–orbit coupling. The slab has 224 atoms and 89 Å², with vacuum beyond it and a dipole correction. Its crystals share one plane lattice, at which each bulk was relaxed along the normal. Each lead's outer planes keep that bulk's spacing, and the upper ones move as one block. The rest was relaxed with 10 k-points in the plane and 0.2 eV of Gaussian smearing, without spin.", "search": "The film's atoms were placed at random and heated to 5250 K between frozen leads, at a chosen density, on the learned potential PET-MAD-XS. It was cooled at once or within up to 7 ps (with every mass set to 40 u), and then briefly warmed to 700 K with the leads and its thickness free. Of 45 such quenches, PET-MAD picked the lowest that kept both leads whole and were nowhere much ordered, or else the least ordered. r²SCAN relaxed 3, which can order one further, and its lowest is given. So they're small samples of a very fast quench, chosen against order, and neither the film's lowest form nor a deposited film.", "resistance": "Landauer transmission at zero bias between two semi-infinite perfect crystals, from plane-wave PAW DFT in our DFT code, in r²SCAN, PBEsol, LAK (the meta-GGA of Lebeda, Aschebrock and Kümmel) and PBEsol+SOC (with spin–orbit coupling), all on one structure. The junction's potential comes from a slab of 374 atoms, with about 15 Å or more of each crystal, k-points that span 38 Å or more, a Gaussian smearing of 0.1 eV and no search for lower electronic states. Each crystal's potential comes from a bulk run of its own. The plane waves fade out smoothly around 510 eV in r²SCAN, 480 eV in PBEsol, 570 eV in LAK and 480 eV in PBEsol+SOC. The conductance per area, G, is averaged over the electrons' energies at 300 K, with the atoms at rest, and is summed over 954 inequivalent k-points in r²SCAN, which the program refined. With G₁ and G₂ the perfect crystals' ballistic conductances, the specific resistance is 1/G − (1/G₁ + 1/G₂)/2, a formula that takes the arriving electrons' directions to be randomised. 1 fΩ m² is 10⁻¹⁵ Ω m².", "adhesion": "The stack is parted at the weakest rigid cut that was found, which may run through the film, along one of its faces or just inside a lead. The rigid work of separation leaves each half's atoms as they were. The potentials ranked 80 partings, and r²SCAN their best 2. The relaxed work is the same cut's, and is lowered by any energy that the quenched film frees by rearranging, so that cut or another may relax to much less. The whole film is also parted rigidly from each lead, which strips off any of its light atoms that have bonded to that lead, and can leave one with no neighbour. Each half keeps the stack's plane lattice, and for the relaxed work was shaken and relaxed by r²SCAN, with no search for reconstructions. The energies are single points with 20 k-points and 0.15 eV of smearing, extrapolated to none, each with a search for lower electronic states, which tries other magnetic orders in r²SCAN only. PBEsol and RPBE use r²SCAN's structures, scaled evenly to their own mean volume of the two leads."}, "checks_and_errors": {"resistance": "This method missed its lab check. On sharp joins of 27 pairs of elemental metals, the main method differed from the resistances measured in cold, mostly sputtered multilayers by a factor of 1.8 on average, with 16 too high, and several off by over threefold. A magnet counted by a quarter of the sum of its two spins' resistances. Without the 4 pairs that mix most in those samples the mean factor was 1.6. Where two pairs' measurements differ by over 75%, it ordered them rightly 83% of the time. Through a layer of h-BN it was many orders of magnitude under the one measurement, whose transferred sheet may not have been in clean contact. We found no usable measurement for a conducting liner, a residue or a compound's join. As a second code, SIESTA with TBtrans repeated 88 of our smaller junctions in PBEsol, on the same structures and by the same formula. Of those, 53 had a liner or residue, and 81 were drawn at random. It gave no result on 2 more. It hadn't finished 2 more. Our DFT code's whole resistance differed from SIESTA's by a median 1.9%, and by at most 17%.", "adhesion": "Works of adhesion missed our lab check, on 12 similar pairs, nearly all with Cu. Clean cells at 0 K differed from the measurements, most of which were made hot, by 99% of their size on average (10 too high).", "our_tests_of_these_stacks": "In 12 stacks without a quenched film, longer leads with refined k-points moved the resistance by under 4%, but by 9% through graphene, and in eight denser k-points moved the work by under 1%. The other samples show how much the arrangement matters. No wider repeat or slower quench was tried.", "limits": "Each sample is one small periodic patch, whose atoms are at rest. Semilocal functionals can make an oxide or a nitride conduct too well."}, "layers_in_r²SCAN": {"lower WSi2": {"crystal": "C11b", "surface_cells": 5, "principal_strains_in_the_plane_percent": [0.0, 0.0], "strain_along_the_normal_percent": 0.0}, "TaN": {"atoms": {"Ta": 37, "N": 37}, "atoms_per_nm2": 83.5, "range_of_their_heights_A": 8.77}, "upper WSi2": {"crystal": "C11b", "surface_cells": 5, "principal_strains_in_the_plane_percent": [0.0, 0.0], "strain_along_the_normal_percent": 0.0, "least_angle_between_its_closest_rows_and_those_of_the_crystal_below_deg": 0}}, "resistance": {"by_method": {"r²SCAN": {"specific_resistance_fOhm_m2": 18.3, "conductance_per_fOhm_m2": 0.03865, "perfect_crystal's_ballistic_conductance_per_fOhm_m2": 0.132, "percent_of_channels_reflected": 70.7, "program's_estimate_of_the_k_sum's_error_in_the_conductance_percent": 1.0}, "PBEsol": {"specific_resistance_fOhm_m2": 15.8, "conductance_per_fOhm_m2": 0.04349, "perfect_crystal's_ballistic_conductance_per_fOhm_m2": 0.138, "percent_of_channels_reflected": 68.5, "change_in_the_resistance_on_every_other_k_point_percent": -4.3}, "LAK": {"specific_resistance_fOhm_m2": 19.4, "conductance_per_fOhm_m2": 0.03674, "perfect_crystal's_ballistic_conductance_per_fOhm_m2": 0.129, "percent_of_channels_reflected": 71.4, "change_in_the_resistance_on_every_other_k_point_percent": -3.9}, "PBEsol+SOC": {"specific_resistance_fOhm_m2": 17.1, "conductance_per_fOhm_m2": 0.04054, "perfect_crystal's_ballistic_conductance_per_fOhm_m2": 0.131, "percent_of_channels_reflected": 69.2, "change_in_the_resistance_on_every_other_k_point_percent": 3.4}}, "range_across_methods_as_percent_of_their_mean": 20.9, "what_it_adds_to_a_via_of_10_by_10_nm_in_r²SCAN_ohm": 183}, "adhesion": {"the weakest cut": {"rigid_work_of_separation_J_m2": {"r²SCAN": 3.99, "PBEsol": 4.24, "RPBE": 3.43}, "relaxed_work_of_separation_J_m2": {"r²SCAN": 3.24, "PBEsol": 3.5, "RPBE": 2.71}, "where": "The cut parts the whole film cleanly from the upper lead.", "work_functions_of_the_relaxed_faces_in_r²SCAN_eV": {"lower half": 4.16, "upper half": 4.24}}, "lower WSi2 | TaN": {"rigid_work_of_parting_the_whole_film_from_that_lead_J_m2": {"r²SCAN": 4.5, "PBEsol": 4.72, "RPBE": 3.91}}, "TaN | upper WSi2": {"rigid_work_of_parting_the_whole_film_from_that_lead_J_m2": {"r²SCAN": 3.99, "PBEsol": 4.24, "RPBE": 3.43}}}, "other_samples": [{"r²SCAN_energy_over_the_given_form_J_m2": 0.14, "r²SCAN_specific_resistance_fOhm_m2": 19.4, "doubts": ["Some of these results are doubtful; see the notes after them."], "r²SCAN_rigid_work_of_separation_J_m2": 3.95, "r²SCAN_relaxed_work_of_separation_J_m2": 2.96, "notes": ["The film is disordered, apart from any layering.", "The cut parts the whole film cleanly from the upper lead.", "As the halves relaxed, 5 of the film's 74 atoms moved by over 0.5 Å, and the furthest went 1.5 Å."], "notes_on_the_results": {"doubts": ["In r²SCAN: a crystal has few channels. "]}}, {"r²SCAN_energy_over_the_given_form_J_m2": 0.242, "r²SCAN_specific_resistance_fOhm_m2": 22.8, "doubts": ["Some of these results are doubtful; see the notes after them."], "r²SCAN_rigid_work_of_separation_J_m2": 3.58, "r²SCAN_relaxed_work_of_separation_J_m2": 2.34, "notes": ["The film is disordered, apart from any layering.", "The cut parts the whole film cleanly from the upper lead.", "As the halves relaxed, 8 of the film's 74 atoms moved by over 0.5 Å, and the furthest went 1.0 Å."], "notes_on_the_results": {"doubts": ["In r²SCAN: a crystal has few channels. "]}}], "with_copper_for_comparison": {"Cu(111) | about 10 Å of melt-quenched TaN | Cu(111)": {"specific_resistance_fOhm_m2": {"r²SCAN": 3.24, "PBEsol": 3.06, "LAK": 3.36}, "rigid_work_of_separation_J_m2": {"r²SCAN": 2.69, "PBEsol": 2.88, "RPBE": 2.06}, "notes": ["The cut parts the whole film cleanly from the upper lead."]}}, "bonds_and_charges_in_r²SCAN": {"TaN": {"its_atoms": {"N": {"atoms": 37, "mean_bader_charge_e": -1.68}, "Ta": {"atoms": 37, "mean_bader_charge_e": 1.77}}, "their_neighbours": {"N-N": {"shortest_A": 2.5}, "N-Si": {"shortest_A": 1.88, "within_2.18_A": {"for_each_atom": 0.1, "mean_A": 1.99}}, "N-Ta": {"shortest_A": 1.92, "within_2.59_A": {"for_each_atom": 4.6, "mean_A": 2.17}}, "N-W": {"shortest_A": 2.11, "within_2.59_A": {"for_each_atom": 0.1, "mean_A": 2.24}}, "Ta-N": {"shortest_A": 1.92, "within_2.59_A": {"for_each_atom": 4.6, "mean_A": 2.17}}, "Ta-Si": {"shortest_A": 2.53, "within_3.07_A": {"for_each_atom": 0.9, "mean_A": 2.76}}, "Ta-Ta": {"shortest_A": 2.66, "within_3.48_A": {"for_each_atom": 7.4, "mean_A": 3.11}}, "Ta-W": {"shortest_A": 2.69, "within_3.48_A": {"for_each_atom": 0.7, "mean_A": 3.06}}}, "the_leads'_atoms_that_it_touches_beyond_that_range": {"Si": {"atoms": 19, "mean_bader_charge_e": -0.2}, "W": {"atoms": 10, "mean_bader_charge_e": 0.06}}}, "the leads' deeper relaxed planes": {"lower WSi2": {"Si": {"atoms": 20, "mean_bader_charge_e": -0.06}, "W": {"atoms": 10, "mean_bader_charge_e": 0.12}}, "upper WSi2": {"W": {"atoms": 10, "mean_bader_charge_e": 0.12}, "Si": {"atoms": 20, "mean_bader_charge_e": -0.06}}}, "net_bader_charge_e_per_nm2": {"lower WSi2": -1.9, "TaN": 3.8, "upper WSi2": -1.9}}, "notes": ["The film is disordered, apart from any layering: in its most ordered slice of 16 heavy atoms, the strongest Bragg peak off the normal has 0.81 of a lattice's amplitude, against 0.70 for random places.", "Of its 37 N atoms, the lower lead bonds to 2 and the upper to 3.", "As the halves relaxed, 2 of the film's 74 atoms moved by over 0.5 Å, and the furthest went 0.6 Å.", "In r²SCAN, PBEsol, LAK and PBEsol+SOC: a crystal has few channels. ", "r²SCAN found moments of up to 0.4 μB in the lower half, counting the slab's far faces.", "RPBE found moments of up to 0.3 μB in the lower half, counting the slab's far faces."], "structure": {"about": "The relaxed slab. Its first 30 atoms and its next 30 are perfect crystal, which the lower and the upper lead continue.", "cell_A": [[7.8511, 0.0, 0.0], [-3.8469, 11.2863, 0.0], [0.0, 0.0, 44.0]], "atoms_A": [["Si", 5.271, 4.504, 8.771], ["Si", 1.362, 6.762, 8.771], ["Si", -2.548, 9.019, 8.771], ["Si", 5.24, -0.01, 8.771], ["Si", 1.33, 2.247, 8.771], ["Si", -1.267, 6.782, 8.771], ["Si", 2.674, 9.039, 8.771], ["Si", 2.611, 0.01, 8.771], ["Si", 6.552, 2.267, 8.771], ["Si", 2.643, 4.525, 8.771], ["W", 3.973, 6.772, 8.771], ["W", 0.063, 9.029, 8.771], ["W", 0.0, 0.0, 8.771], ["W", 3.941, 2.257, 8.771], ["W", 0.031, 4.514, 8.771], ["Si", 3.301, 3.376, 6.5], ["Si", -0.609, 5.633, 6.5], ["Si", 3.332, 7.89, 6.5], ["Si", -0.578, 10.147, 6.5], ["Si", 7.211, 1.118, 6.5], ["Si", 4.613, 5.653, 6.5], ["Si", 0.703, 7.911, 6.5], ["Si", -3.206, 10.168, 6.5], ["Si", 4.582, 1.139, 6.5], ["Si", 0.672, 3.396, 6.5], ["W", 2.002, 5.643, 6.5], ["W", -1.908, 7.9, 6.5], ["W", 2.034, 10.158, 6.5], ["W", 1.971, 1.129, 6.5], ["W", 5.912, 3.386, 6.5], ["W", 4.687, 8.858, 34.779], ["W", 0.777, 11.115, 34.779], ["W", 0.714, 2.086, 34.779], ["W", 4.655, 4.343, 34.779], ["W", 0.745, 6.601, 34.779], ["Si", -0.553, 8.868, 34.779], ["Si", 3.388, 11.125, 34.779], ["Si", 3.325, 2.096, 34.779], ["Si", -0.585, 4.354, 34.779], ["Si", 3.356, 6.611, 34.779], ["Si", -1.866, 6.59, 34.779], ["Si", 2.075, 8.848, 34.779], ["Si", -1.834, 11.105, 34.779], ["Si", 5.954, 2.076, 34.779], ["Si", 2.044, 4.333, 34.779], ["W", -1.194, 9.987, 37.05], ["W", 6.594, 0.958, 37.05], ["W", 2.684, 3.215, 37.05], ["W", -1.225, 5.472, 37.05], ["W", 2.716, 7.729, 37.05], ["Si", 1.417, 9.997, 37.05], ["Si", 1.354, 0.968, 37.05], ["Si", 5.296, 3.225, 37.05], ["Si", 1.386, 5.482, 37.05], ["Si", -2.524, 7.74, 37.05], ["Si", 0.105, 7.719, 37.05], ["Si", 4.046, 9.976, 37.05], ["Si", 3.983, 0.947, 37.05], ["Si", 0.073, 3.205, 37.05], ["Si", 4.015, 5.462, 37.05], ["Si", 3.329, 7.837, 15.591], ["Si", -0.532, 10.173, 16.036], ["Si", 7.122, 1.063, 15.502], ["Si", 3.299, 3.41, 15.562], ["Si", -0.617, 5.626, 15.566], ["Si", -3.051, 10.246, 15.507], ["Si", 4.606, 1.1, 15.814], ["Si", 0.746, 3.476, 15.625], ["Si", 4.635, 5.587, 15.584], ["Si", 0.545, 7.861, 15.502], ["W", 2.037, 10.105, 15.565], ["W", 2.012, 1.151, 15.506], ["W", 5.915, 3.375, 15.524], ["W", 2.014, 5.669, 15.48], ["W", -1.976, 7.916, 15.565], ["Si", 1.354, 6.769, 13.302], ["Si", -2.532, 9.036, 13.325], ["Si", 5.206, -0.007, 13.359], ["Si", 1.335, 2.261, 13.323], ["Si", 5.271, 4.504, 13.32], ["Si", 2.679, 9.032, 13.313], ["Si", 2.639, 0.002, 13.362], ["Si", 6.551, 2.26, 13.324], ["Si", 2.657, 4.523, 13.3], ["Si", -1.278, 6.769, 13.302], ["W", 0.07, 9.009, 13.267], ["W", 7.837, -0.007, 13.295], ["W", 3.948, 2.271, 13.277], ["W", 0.033, 4.505, 13.289], ["W", 3.981, 6.782, 13.289], ["Si", -0.609, 5.636, 11.038], ["Si", 3.329, 7.895, 11.041], ["Si", -0.58, 10.156, 11.038], ["Si", 7.208, 1.124, 11.044], ["Si", 3.3, 3.373, 11.05], ["Si", 0.705, 7.913, 11.053], ["Si", -3.203, 10.164, 11.04], ["Si", 4.586, 1.132, 11.046], ["Si", 0.675, 3.39, 11.04], ["Si", 4.616, 5.648, 11.039], ["W", -1.91, 7.9, 11.026], ["W", 2.035, 10.163, 11.03], ["W", 1.971, 1.12, 11.034], ["W", 5.916, 3.387, 11.023], ["W", 2.002, 5.643, 11.022], ["W", -1.179, 5.444, 28.024], ["W", 2.676, 7.741, 27.969], ["W", -1.195, 9.879, 28.009], ["W", 6.576, 1.012, 27.939], ["W", 2.699, 3.298, 28.093], ["Si", 1.448, 5.455, 28.102], ["Si", -2.571, 7.696, 28.047], ["Si", 1.399, 10.03, 28.006], ["Si", 1.39, 0.935, 27.746], ["Si", 5.223, 3.192, 27.811], ["Si", 0.132, 3.208, 27.973], ["Si", 4.05, 5.523, 28.052], ["Si", 0.121, 7.677, 27.97], ["Si", 3.952, 10.072, 27.901], ["Si", 3.942, 0.923, 27.646], ["W", 0.739, 6.608, 30.276], ["W", 4.675, 8.862, 30.251], ["W", 0.768, 11.111, 30.241], ["W", 0.718, 2.083, 30.232], ["W", 4.672, 4.347, 30.259], ["Si", 3.356, 6.615, 30.262], ["Si", -0.554, 8.864, 30.252], ["Si", 3.385, 11.14, 30.195], ["Si", 3.335, 2.062, 30.25], ["Si", -0.583, 4.33, 30.251], ["Si", 2.058, 4.338, 30.303], ["Si", -1.861, 6.594, 30.267], ["Si", 2.065, 8.859, 30.214], ["Si", -1.843, 11.119, 30.203], ["Si", 5.937, 2.076, 30.173], ["W", 2.712, 7.73, 32.515], ["W", -1.198, 9.99, 32.512], ["W", 6.594, 0.957, 32.508], ["W", 2.69, 3.208, 32.518], ["W", -1.223, 5.47, 32.527], ["Si", -2.525, 7.743, 32.51], ["Si", 1.416, 10.0, 32.487], ["Si", 1.354, 0.96, 32.505], ["Si", 5.306, 3.215, 32.509], ["Si", 1.384, 5.478, 32.531], ["Si", 4.019, 5.463, 32.517], ["Si", 0.101, 7.727, 32.524], ["Si", 4.038, 9.986, 32.507], ["Si", 3.984, 0.946, 32.517], ["Si", 0.072, 3.195, 32.498], ["N", -0.275, 1.686, 20.943], ["Ta", -2.365, 9.941, 22.927], ["N", 0.125, 6.974, 24.143], ["Ta", 0.804, 8.969, 24.765], ["Ta", 3.341, 5.149, 20.576], ["N", 1.366, 4.301, 20.339], ["Ta", -0.667, 3.622, 20.484], ["Ta", 7.629, 0.07, 25.404], ["N", -0.441, 10.439, 23.619], ["Ta", 1.259, 4.691, 22.646], ["Ta", 4.531, 8.734, 25.791], ["N", -0.681, 5.227, 21.872], ["Ta", 2.057, 8.631, 20.878], ["N", -1.986, 6.656, 19.273], ["N", 0.437, 8.268, 19.618], ["Ta", -1.602, 4.847, 18.176], ["Ta", 5.257, 1.65, 20.835], ["N", 3.241, 8.051, 19.24], ["N", 2.041, 0.119, 21.454], ["N", 3.998, 3.274, 21.132], ["N", 4.939, 8.054, 23.868], ["Ta", 4.03, 9.442, 17.779], ["N", 7.652, 0.237, 18.473], ["Ta", 1.916, 0.338, 18.177], ["N", 3.877, 4.542, 18.575], ["N", -2.401, 9.673, 19.356], ["N", 2.126, 4.462, 26.387], ["N", -1.07, 8.979, 25.872], ["Ta", -0.158, 1.937, 23.065], ["Ta", -0.236, 2.252, 17.68], ["N", 3.491, 2.828, 24.556], ["N", 1.713, 2.71, 22.387], ["N", 2.038, 9.618, 17.616], ["N", 1.885, 8.805, 22.918], ["Ta", -3.733, 11.032, 20.547], ["Ta", 3.217, 7.269, 23.152], ["Ta", 1.72, 2.578, 25.641], ["Ta", 3.099, 1.309, 23.112], ["N", -0.365, 10.24, 17.91], ["Ta", 0.267, 6.273, 20.256], ["N", 1.822, 10.738, 20.561], ["Ta", -1.099, 8.191, 18.094], ["Ta", 4.04, 6.505, 17.974], ["Ta", -1.214, 10.985, 25.511], ["N", 0.394, 3.661, 24.294], ["N", 2.658, 5.522, 24.037], ["N", 3.733, 1.0, 19.418], ["Ta", 4.877, 7.877, 20.546], ["N", 1.872, 10.815, 24.921], ["Ta", -1.043, 3.706, 25.677], ["N", 3.708, 11.061, 22.81], ["Ta", 4.024, 4.478, 25.518], ["Ta", 1.642, 7.64, 17.825], ["Ta", -1.355, 6.807, 25.716], ["Ta", -0.5, 10.221, 20.201], ["N", 4.611, 6.17, 21.873], ["N", 1.802, 2.411, 18.399], ["N", 5.94, 2.655, 18.992], ["Ta", 1.638, 4.543, 18.101], ["N", -1.402, 8.602, 21.674], ["Ta", 5.404, 0.041, 18.358], ["N", 1.375, 0.962, 24.334], ["N", 5.739, 5.255, 24.498], ["N", 2.514, 7.967, 25.604], ["N", 0.179, 6.058, 18.155], ["Ta", 5.362, 4.017, 22.509], ["Ta", 5.075, 1.58, 25.192], ["Ta", 2.167, 2.135, 20.512], ["Ta", 1.654, 10.867, 22.86], ["N", 1.907, 6.48, 21.532], ["Ta", 1.433, 6.231, 25.609], ["Ta", 4.006, 2.549, 17.943], ["N", 5.376, 1.779, 22.986], ["Ta", -1.434, 6.873, 22.866]]}, "run_times": ["r²SCAN relaxation of a bulk crystal, in our DFT code (3 atoms): 10 s on 16 vCPUs (AMD EPYC).", "r²SCAN relaxation of the bulk crystals on their common plane lattice, in our DFT code (3 atoms): 31 s on 16 vCPUs (AMD EPYC).", "melting and quenching of the film with the learned potentials PET-MAD-XS and PET-MAD (224 atoms): 2,390 s on 16 vCPUs (AMD EPYC).", "r²SCAN relaxation of the stack, in our DFT code, 3 runs (224 atoms): 65 to 122 s each on one H100.", "r²SCAN single point, in our DFT code, 10 runs (93 to 224 atoms): 76 to 360 s each on one H100.", "search for the weakest rigid cut with the learned potentials PET-MAD-XS and PET-MAD, 3 runs (224 atoms): 161 to 213 s each on 16 vCPUs (AMD EPYC, Intel Xeon).", "r²SCAN single point, in our DFT code, 2 runs (149 atoms): 4,272 to 8,536 s each on 32 vCPUs (AMD EPYC, Intel Xeon).", "r²SCAN single point, in our DFT code, 7 runs (75 atoms): 784 to 3,237 s each on 16 vCPUs (AMD EPYC, Intel Xeon).", "r²SCAN single point, in our DFT code, in which at least one calculation stopped for want of memory: 7,135 s on 32 vCPUs (Intel Xeon).", "r²SCAN relaxation of one of the parted halves, in our DFT code, 3 runs (149 atoms): 48 to 60 s each on one H100.", "PBEsol relaxation of a bulk crystal, in our DFT code (3 atoms): 25 s on 16 vCPUs (AMD EPYC).", "PBEsol single point, in our DFT code, 4 runs (149 to 224 atoms): 51 to 75 s each on one H100.", "RPBE relaxation of a bulk crystal, in our DFT code (3 atoms): 16 s on 16 vCPUs (AMD EPYC).", "RPBE single point, in our DFT code, 4 runs (149 to 224 atoms): 62 to 89 s each on one H100.", "r²SCAN relaxation of one of the parted halves, in our DFT code, 3 runs (75 atoms): 103 to 141 s each on 16 vCPUs (AMD EPYC, Intel Xeon 6975P-C).", "PBEsol single point, in our DFT code, 3 runs (75 atoms): 401 to 491 s each on 16 vCPUs (AMD EPYC, Intel Xeon).", "RPBE single point, in our DFT code, 3 runs (75 atoms): 345 to 462 s each on 16 vCPUs (AMD EPYC, Intel Xeon 6975P-C).", "r²SCAN transmission in our DFT code, 5 runs (374 atoms): 167 to 1,972 s each on one H100.", "PBEsol transmission in our DFT code (374 atoms): 165 s on one H100.", "LAK transmission in our DFT code (374 atoms): 232 s on one H100.", "transmission in our DFT code, with no result as it ran out of memory: 155 s on one H100.", "PBEsol+SOC transmission in our DFT code, in which at least one calculation stopped for want of memory: 3 s on 32 vCPUs (AMD EPYC).", "PBEsol+SOC transmission in our DFT code (374 atoms): 1,466 s on one H100.", "r²SCAN single point, in our DFT code, in which at least one calculation stopped for want of memory: 541 s on 16 vCPUs (Intel Xeon)."]}